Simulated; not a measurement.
{"formula": "GdH3", "space_group": "P-3c1", "property": "lattice thermal conductivity", "of": {"temperature_K": 300}, "method": {"name": "harmonic phonons by finite displacements in r²SCAN", "program": "Our DFT code for the forces and phonopy 4.13 for the interpolation, with our own scripts for the force constants and sums", "known_error": "In our tests of r²SCAN, 11 of 136 crystals with a measured structure had an imaginary mode, and in 7 crystals whose lowest mode was at 20i to 73i cm⁻¹, VASP's lay within 9 cm⁻¹ of it."}, "notes": ["The remaining notes are on the crystal's structure and ground state.", "r²SCAN can choose the wrong magnetic order, or give one to a crystal that really has none."], "caution": "Some of these results are doubtful; see the notes after them.", "values": {"conductivity_W_per_m_K": null}, "structure": {"cell": {"a": 6.432, "c": 6.694}, "sites": [["Gd", "6f", 0.3366, 0, 0.25], ["H", "2a", 0, 0, 0.25], ["H", "4d", "1/3", "2/3", 0.1893], ["H", "12g", 0.0278, 0.3498, 0.908]], "relaxed_in": "r²SCAN", "starting_structure": "a measured one from the Crystallography Open Database"}, "ground_state": {"method": "r²SCAN", "program": "our DFT code", "energy_above_hull_meV_per_atom": 0, "magnetic_order": "antiferromagnetic", "kind_of_order_is_decided_in_this_method": false}, "notes_on_the_results": {"notes": ["No conductivity was calculated, since the Boltzmann equation needs every phonon to be real.", "There are imaginary modes at 2 of the 4 wavevectors that were calculated. The lowest calculated mode is 158i cm⁻¹ at Γ. It has 78% of its kinetic energy on H and 22% on Gd. H moves furthest. So the crystal would distort at 0 K, unless zero-point motion prevents it. Heat can make such a structure stable, which harmonic phonons can't show.", "The remaining notes are on the crystal's structure and ground state.", "The magnetic order is undecided, since the lowest states are too close to rank with confidence.", "In r²SCAN, a gap as narrow as this crystal's is often half the real one, or less."]}, "run_times": {"this_property": ["Our DFT code, r²SCAN single point, 58 runs (spin-polarised): from 23 s (24 atoms, 288 k-points) to 3.1 min (48 atoms, 144 k-points) on 16 vCPUs (AMD EPYC), summing to 2.0 h.", "Our DFT code, PBEsol single point, 2 runs (24 atoms, spin-polarised): 10 s (48 k-points) and 18 s (180 k-points) on 4 vCPUs (AMD EPYC).", "Our DFT code, PBEsol single point (24 atoms, 6×6×6 k-mesh, spin-polarised): 11 s on 16 vCPUs (AMD EPYC).", "Our DFT code, PBEsol relaxation (24 atoms, 180 k-points, spin-polarised, 7 steps): 23 s on 16 vCPUs (AMD EPYC).", "Our DFT code, PBEsol single point with band energies, 3 runs (24 atoms, 180 k-points, spin-polarised): from 12 s (bands at 19 k-points) to 19 s (bands at 86 k-points) on 16 vCPUs (AMD EPYC), summing to 44 s.", "phonopy, phonon spectrum and thermal properties from given force constants (24 atoms): 4 s on 4 vCPUs (Intel Xeon).", "phonopy, phonon density of states from given force constants (24 atoms): 3 s on 4 vCPUs (Intel Xeon).", "Together these used 32 vCPU-hours."]}}